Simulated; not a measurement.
{"formula": "Ca3Ag2Br8", "space_group": "C2/m", "property": "electric field gradients and quadrupole couplings", "method": {"name": "r²SCAN+rVV10", "program": "dft", "known_error": "In our tests on 74 crystals, 83 quadrupole couplings of various elements lay typically 10% from the measured ones, and within 25% four times in five, though small ones can be far off."}, "notes": ["The gradients are for atoms at rest. Vzz is the tensor's principal value of largest size. A coupling is the size of eQVzz/h, for the isotope's tabulated quadrupole moment Q (Stone, IAEA, INDC(NDS)-0833, 2021). A site's number counts its element's sites in the structure's order.", "The remaining notes are on the crystal's structure and ground state.", "r²SCAN+rVV10 puts Cu's and Ag's filled d levels too high, so such a compound's gap is typically 1 to 2 eV too narrow, and can close."], "caution": "The crystal's structure or ground state is in some doubt; see the notes after the results.", "structure": {"cell": {"a": 13.45, "b": 8.57, "c": 7.399, "beta": 111.79}, "sites": [["Ag", "4i", 0.3815, 0, 0.9195], ["Ca", "2a", 0, 0, 0], ["Ca", "4h", 0, 0.2519, 0.5], ["Br", "4i", 0.1262, 0, 0.751], ["Br", "4i", 0.371, 0, 0.2683], ["Br", "8j", 0.1267, 0.2337, 0.2625]], "relaxed_in": "r²SCAN+rVV10", "starting_structure": "a calculated one from the Alexandria database"}, "values": {"sites": {"Ag": {"Vzz_1e21_V_per_m2": 11.4, "asymmetry": 0.01}, "Ca1": {"Vzz_1e21_V_per_m2": 1.16, "asymmetry": 0.1, "isotope": "43Ca", "quadrupole_coupling_size_MHz": 1.14, "highest_NQR_line_MHz": 0.244}, "Ca2": {"Vzz_1e21_V_per_m2": 0.74, "asymmetry": 0.58, "isotope": "43Ca", "quadrupole_coupling_size_MHz": 0.728, "highest_NQR_line_MHz": 0.15}, "Br1": {"Vzz_1e21_V_per_m2": 1.35, "asymmetry": 0.41, "Vzz_axis": "towards a neighbouring Ag", "isotope": "79Br", "quadrupole_coupling_size_MHz": 10.1, "highest_NQR_line_MHz": 5.2}, "Br2": {"Vzz_1e21_V_per_m2": 12.1, "asymmetry": 0.54, "Vzz_axis": "towards a neighbouring Ag", "isotope": "79Br", "quadrupole_coupling_size_MHz": 90.2, "highest_NQR_line_MHz": 47.3}, "Br3": {"Vzz_1e21_V_per_m2": 12.5, "asymmetry": 0.47, "Vzz_axis": "towards a neighbouring Ag", "isotope": "79Br", "quadrupole_coupling_size_MHz": 93.0, "highest_NQR_line_MHz": 48.2}}}, "ground_state": {"method": "r²SCAN+rVV10", "program": "dft", "energy_above_hull_meV_per_atom": 22, "magnetic_order": "none"}, "notes_on_the_results": {"notes": ["By Löwdin's projections, Br1's p orbital along the axis of Vzz holds 1.84 electrons, and the two across it 1.84 each on average; Br2's p orbital along the axis of Vzz holds 1.79 electrons, and the two across it 1.86 each on average; Br3's p orbital along the axis of Vzz holds 1.79 electrons, and the two across it 1.86 each on average. These counts move charge from anions to cations, so they compare only between sites with like neighbours, and to about 0.03 electron. In our tests an imbalance of under 0.2 electron followed the gradient poorly.", "The remaining notes are on the crystal's structure and ground state.", "The crystal's strongest bonds, judged by their lengths, formed layers before its relaxation, and now form a three-dimensional network."]}, "run_times": {"this_property": ["r²SCAN+rVV10 single point with electric field gradients (13 atoms, 105 k-points): 14 s on 16 vCPUs (Intel Xeon).", "r²SCAN+rVV10 single point (13 atoms, 105 k-points): 12 s on 16 vCPUs (AMD EPYC).", "Together these used 6.9 vCPU-minutes."]}}